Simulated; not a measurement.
{"formula": "Mg2(SO3)(SO4)", "space_group": "P-1", "property": "effective masses", "method": {"name": "r²SCAN without spin–orbit coupling or phonons, as the bare bands' conductivity masses, averaged over each edge's carriers at 300 K", "program": "The DFT code and BoltzTraP2 26.3.1", "known_error": "We have no test on bands as narrow as its holes', whose masses depend strongly on the functional, and whose real carriers often hop as small polarons, while in our tests the electrons' masses of 12 semiconductors were 8% off HSE06's."}, "notes": ["A carrier's mass is the harmonic mean over directions.", "The distance to the next band is the least at one k-point, among the states within 0.1 eV of the edge.", "Coordinates of k are in the reciprocal axes of the conventional cell.", "The remaining notes are on the crystal's structure and ground state.", "The gap in r²SCAN is typically 20 to 30% too narrow, by our tests."], "values": {"electron_mass_mₑ": 1.3, "electron_masses_by_direction_mₑ": {"at 14° from [1−11]": 0.8, "at 20° from b": 1.1, "at 17° from the normal to the bc plane": 6.4}, "electron_density_of_states_mass_mₑ": 1.9, "effective_density_of_conduction_states_at_300_K_per_cm3": 6.4e+19, "conduction_bottom_at": "Γ", "distance_to_the_next_conduction_band_eV": 0.56, "hole_mass_mₑ": 10, "hole_masses_by_direction_mₑ": {"at 21° from b": 5.4, "at 23° from [1−10]": 10, "at 4° from the normal to the ab plane": 48}, "hole_density_of_states_mass_mₑ": 10, "effective_density_of_valence_states_at_300_K_per_cm3": 8.4e+20, "valence_top_at": "near k = (−0.03, 0.53, 0.31)", "distance_to_the_next_valence_band_eV": 0.01}, "structure": {"cell": {"a": 5.716, "b": 5.806, "c": 9.265, "alpha": 71.92, "beta": 75.38, "gamma": 85.49}, "sites": [["Mg", "2i", 0.0934, 0.225, 0.0274], ["Mg", "2i", 0.2569, 0.1414, 0.4999], ["S", "2i", 0.0055, 0.5496, 0.6894], ["S", "2i", 0.4729, 0.034, 0.8039], ["O", "2i", 0.036, 0.5242, 0.8509], ["O", "2i", 0.0678, 0.8051, 0.5897], ["O", "2i", 0.1693, 0.376, 0.6302], ["O", "2i", 0.2054, 0.9779, 0.902], ["O", "2i", 0.2446, 0.4818, 0.3096], ["O", "2i", 0.3783, 0.1673, 0.1156], ["O", "2i", 0.4742, 0.9777, 0.6498]], "relaxed_in": "r²SCAN", "starting_structure": "a calculated one from the Alexandria database"}, "ground_state": {"method": "r²SCAN", "program": "dft", "energy_above_hull_meV_per_atom": 104, "magnetic_order": "none"}, "run_times": {"this_property": ["r²SCAN single point with band energies, 5 runs (22 atoms, 40 k-points): from 12 s (bands at 123 k-points) to 18 s (bands at 320 k-points) on 16 vCPUs (AMD EPYC), summing to 78 s.", "r²SCAN single point with band energies (22 atoms, 40 k-points, bands at 1 k-point): 11 s on 4 vCPUs (AMD EPYC).", "BoltzTraP2, band interpolation and Boltzmann transport (22 atoms, 4 bands, 632 irreducible k-points): 12 s on 4 vCPUs (AMD EPYC).", "Together these used 22 vCPU-minutes."]}}